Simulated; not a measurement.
{"series": "dissociative adsorption, as the reaction changes (crystal: Si; face: (001)-2×1; cover of the other sites: none; strain: strained by +3.0% in its plane; at the two atoms of one dimer (bare Si and bare Si))", "what_changes": "the reaction", "about": "These values are gathered from the members' own records, and the series may have further members that aren't given here. A pair of members is compared in the methods that have both. The methods disagree on it if two put it in opposite orders, each by more than any stated margin, and it's otherwise too close to tell if one is within that margin. Signs are counted likewise. A percentage is null where the mean size is within the margin. Agreement between methods doesn't show that they're right.", "quantities": [{"quantity": "the barrier from the lowest earlier minimum on the surface to the saddle, in eV", "methods_and_checks": ["Plane-wave PAW DFT on slabs in the DFT code, with no zero-point terms. A learned potential proposed the structures, r²SCAN+rVV10 converged them, and any other method is a single point on those. This sort of step missed our check against measurements. Against 3 measured activation energies of hydrides' and HCl's sticking on Si(001) and Ge(001), with zero-point terms added and the lowest of our mechanisms for each, r²SCAN+rVV10 was off by 0.33 eV on average (98% of their mean size), and too low in each. On the same structures the error was 0.26 eV (77%) in HSE06-D3(BJ), 0.21 eV (62%) in rev-vdW-DF2, 0.19 eV (57%) in RPBE. An apparent activation energy of sticking is only a rough measure of the saddle's energy from the gas. RPBE has no dispersion term, so can put a state that dispersion binds, as it does a large adsorbed molecule, far too high. The methods' agreement is therefore also counted without it."], "members": [{"member": "AsH₃(g) → AsH₂* + H*", "r²SCAN+rVV10": 0.53, "HSE06-D3(BJ)": 0.57, "rev-vdW-DF2": 0.5, "RPBE": 0.48}, {"member": "BH₃(g) → BH₂* + H*", "note": "Its own record lists a doubt. In its lowest product a fragment is also bonded to a further atom of the surface, and other members may have missed such a form.", "r²SCAN+rVV10": 0.08, "HSE06-D3(BJ)": 0.09, "rev-vdW-DF2": 0.06, "RPBE": 0.07}, {"member": "GeH₄(g) → GeH₃* + H*", "note": "Its own record lists a doubt.", "r²SCAN+rVV10": 0.28, "HSE06-D3(BJ)": 0.31, "rev-vdW-DF2": 0.33, "RPBE": 0.21}, {"member": "PH₃(g) → PH₂* + H*", "r²SCAN+rVV10": 0.65, "HSE06-D3(BJ)": 0.71, "rev-vdW-DF2": 0.63, "RPBE": 0.6}, {"member": "SiH₂Cl₂(g) → SiHCl₂* + H*", "note": "Its own record lists a doubt.", "r²SCAN+rVV10": 0.15, "HSE06-D3(BJ)": 0.18, "rev-vdW-DF2": 0.24, "RPBE": 0.08}, {"member": "SiH₃CH₃(g) → SiH₂CH₃* + H*", "r²SCAN+rVV10": 0.24, "HSE06-D3(BJ)": 0.27, "rev-vdW-DF2": 0.31, "RPBE": 0.13}, {"member": "SiH₄(g) → SiH₃* + H*", "r²SCAN+rVV10": 0.16, "HSE06-D3(BJ)": 0.17, "rev-vdW-DF2": 0.23, "RPBE": 0.21}, {"member": "Si₂H₆(g) → Si₂H₅* + H*", "r²SCAN+rVV10": 0.13, "HSE06-D3(BJ)": 0.18, "rev-vdW-DF2": 0.21, "RPBE": 0.0}], "agreement": {"margin": 0.03, "all methods but RPBE": {"on_each_member's_sign": {"agree": 8, "disagree": 0}, "on_each_pair's_order": {"agree": 24, "disagree": 0, "too_close_to_tell": 4}}, "all methods": {"on_each_member's_sign": {"agree": 7, "disagree": 0, "too_close_to_tell": 1}, "on_each_pair's_order": {"agree": 20, "disagree": 2, "too_close_to_tell": 6}}, "HSE06-D3(BJ) against r²SCAN+rVV10": {"on_each_member's_sign": {"agree": 8, "disagree": 0}, "on_each_pair's_order": {"agree": 25, "disagree": 0, "too_close_to_tell": 3}, "mean_difference": 0.0325, "mean_absolute_difference_as_percent_of_the_mean_size": 11.7, "mean_absolute_difference_in_changes_between_members_as_percent_of_their_mean_size": 9.0}, "rev-vdW-DF2 against r²SCAN+rVV10": {"on_each_member's_sign": {"agree": 8, "disagree": 0}, "on_each_pair's_order": {"agree": 24, "disagree": 0, "too_close_to_tell": 4}, "mean_difference": 0.0362, "mean_absolute_difference_as_percent_of_the_mean_size": 19.4, "mean_absolute_difference_in_changes_between_members_as_percent_of_their_mean_size": 25.2}, "RPBE against r²SCAN+rVV10": {"on_each_member's_sign": {"agree": 7, "disagree": 0, "too_close_to_tell": 1}, "on_each_pair's_order": {"agree": 21, "disagree": 2, "too_close_to_tell": 5}, "mean_difference": -0.055, "mean_absolute_difference_as_percent_of_the_mean_size": 24.3, "mean_absolute_difference_in_changes_between_members_as_percent_of_their_mean_size": 28.5}}}, {"quantity": "the largest rise on the whole way from the reactants to the products, any desorption included, in eV", "methods_and_checks": ["Plane-wave PAW DFT on slabs in the DFT code, with no zero-point terms. A learned potential proposed the structures, r²SCAN+rVV10 converged them, and any other method is a single point on those. This sort of step missed our check against measurements. Against 3 measured activation energies of hydrides' and HCl's sticking on Si(001) and Ge(001), with zero-point terms added and the lowest of our mechanisms for each, r²SCAN+rVV10 was off by 0.33 eV on average (98% of their mean size), and too low in each. On the same structures the error was 0.26 eV (77%) in HSE06-D3(BJ), 0.21 eV (62%) in rev-vdW-DF2, 0.19 eV (57%) in RPBE. An apparent activation energy of sticking is only a rough measure of the saddle's energy from the gas. RPBE has no dispersion term, so can put a state that dispersion binds, as it does a large adsorbed molecule, far too high. The methods' agreement is therefore also counted without it."], "members": [{"member": "AsH₃(g) → AsH₂* + H*", "r²SCAN+rVV10": 0.53, "HSE06-D3(BJ)": 0.57, "rev-vdW-DF2": 0.5, "RPBE": 0.48}, {"member": "BH₃(g) → BH₂* + H*", "note": "Its own record lists a doubt. In its lowest product a fragment is also bonded to a further atom of the surface, and other members may have missed such a form.", "r²SCAN+rVV10": 0.08, "HSE06-D3(BJ)": 0.09, "rev-vdW-DF2": 0.06, "RPBE": 0.07}, {"member": "GeH₄(g) → GeH₃* + H*", "note": "Its own record lists a doubt.", "r²SCAN+rVV10": 0.28, "HSE06-D3(BJ)": 0.31, "rev-vdW-DF2": 0.33, "RPBE": 0.21}, {"member": "PH₃(g) → PH₂* + H*", "r²SCAN+rVV10": 0.65, "HSE06-D3(BJ)": 0.71, "rev-vdW-DF2": 0.63, "RPBE": 0.6}, {"member": "SiH₂Cl₂(g) → SiHCl₂* + H*", "note": "Its own record lists a doubt.", "r²SCAN+rVV10": 0.15, "HSE06-D3(BJ)": 0.18, "rev-vdW-DF2": 0.24, "RPBE": 0.28}, {"member": "SiH₃CH₃(g) → SiH₂CH₃* + H*", "r²SCAN+rVV10": 0.24, "HSE06-D3(BJ)": 0.27, "rev-vdW-DF2": 0.31, "RPBE": 0.17}, {"member": "SiH₄(g) → SiH₃* + H*", "r²SCAN+rVV10": 0.16, "HSE06-D3(BJ)": 0.17, "rev-vdW-DF2": 0.23, "RPBE": 0.21}, {"member": "Si₂H₆(g) → Si₂H₅* + H*", "r²SCAN+rVV10": 0.13, "HSE06-D3(BJ)": 0.18, "rev-vdW-DF2": 0.21, "RPBE": 0.14}], "agreement": {"margin": 0.03, "all methods but RPBE": {"on_each_member's_sign": {"agree": 8, "disagree": 0}, "on_each_pair's_order": {"agree": 24, "disagree": 0, "too_close_to_tell": 4}}, "all methods": {"on_each_member's_sign": {"agree": 8, "disagree": 0}, "on_each_pair's_order": {"agree": 19, "disagree": 3, "too_close_to_tell": 6}}, "HSE06-D3(BJ) against r²SCAN+rVV10": {"on_each_member's_sign": {"agree": 8, "disagree": 0}, "on_each_pair's_order": {"agree": 25, "disagree": 0, "too_close_to_tell": 3}, "mean_difference": 0.0325, "mean_absolute_difference_as_percent_of_the_mean_size": 11.7, "mean_absolute_difference_in_changes_between_members_as_percent_of_their_mean_size": 9.0}, "rev-vdW-DF2 against r²SCAN+rVV10": {"on_each_member's_sign": {"agree": 8, "disagree": 0}, "on_each_pair's_order": {"agree": 24, "disagree": 0, "too_close_to_tell": 4}, "mean_difference": 0.0362, "mean_absolute_difference_as_percent_of_the_mean_size": 19.4, "mean_absolute_difference_in_changes_between_members_as_percent_of_their_mean_size": 25.2}, "RPBE against r²SCAN+rVV10": {"on_each_member's_sign": {"agree": 8, "disagree": 0}, "on_each_pair's_order": {"agree": 20, "disagree": 3, "too_close_to_tell": 5}, "mean_difference": -0.0075, "mean_absolute_difference_as_percent_of_the_mean_size": 19.8, "mean_absolute_difference_in_changes_between_members_as_percent_of_their_mean_size": 34.4}}}, {"quantity": "the saddle's energy from the gas, in eV", "methods_and_checks": ["Plane-wave PAW DFT on slabs in the DFT code, with no zero-point terms. A learned potential proposed the structures, r²SCAN+rVV10 converged them, and any other method is a single point on those. This sort of step missed our check against measurements. Against 3 measured activation energies of hydrides' and HCl's sticking on Si(001) and Ge(001), with zero-point terms added and the lowest of our mechanisms for each, r²SCAN+rVV10 was off by 0.33 eV on average (98% of their mean size), and too low in each. On the same structures the error was 0.26 eV (77%) in HSE06-D3(BJ), 0.21 eV (62%) in rev-vdW-DF2, 0.19 eV (57%) in RPBE. An apparent activation energy of sticking is only a rough measure of the saddle's energy from the gas. RPBE has no dispersion term, so can put a state that dispersion binds, as it does a large adsorbed molecule, far too high. The methods' agreement is therefore also counted without it."], "members": [{"member": "AsH₃(g) → AsH₂* + H*", "r²SCAN+rVV10": -0.47, "HSE06-D3(BJ)": -0.58, "rev-vdW-DF2": -0.35, "RPBE": 0.03}, {"member": "BH₃(g) → BH₂* + H*", "note": "Its own record lists a doubt. In its lowest product a fragment is also bonded to a further atom of the surface, and other members may have missed such a form.", "r²SCAN+rVV10": -2.19, "HSE06-D3(BJ)": -2.13, "rev-vdW-DF2": -1.96, "RPBE": -1.66}, {"member": "GeH₄(g) → GeH₃* + H*", "note": "Its own record lists a doubt.", "r²SCAN+rVV10": -0.2, "HSE06-D3(BJ)": -0.26, "rev-vdW-DF2": -0.12, "RPBE": 0.22}, {"member": "PH₃(g) → PH₂* + H*", "r²SCAN+rVV10": -0.64, "HSE06-D3(BJ)": -0.68, "rev-vdW-DF2": -0.51, "RPBE": -0.14}, {"member": "SiH₂Cl₂(g) → SiHCl₂* + H*", "note": "Its own record lists a doubt.", "r²SCAN+rVV10": -0.29, "HSE06-D3(BJ)": -0.42, "rev-vdW-DF2": -0.21, "RPBE": 0.28}, {"member": "SiH₃CH₃(g) → SiH₂CH₃* + H*", "r²SCAN+rVV10": -0.38, "HSE06-D3(BJ)": -0.45, "rev-vdW-DF2": -0.26, "RPBE": 0.17}, {"member": "SiH₄(g) → SiH₃* + H*", "r²SCAN+rVV10": -0.24, "HSE06-D3(BJ)": -0.29, "rev-vdW-DF2": -0.13, "RPBE": 0.2}, {"member": "Si₂H₆(g) → Si₂H₅* + H*", "r²SCAN+rVV10": -0.49, "HSE06-D3(BJ)": -0.63, "rev-vdW-DF2": -0.4, "RPBE": 0.14}], "agreement": {"margin": 0.03, "all methods but RPBE": {"on_each_member's_sign": {"agree": 8, "disagree": 0}, "on_each_pair's_order": {"agree": 25, "disagree": 0, "too_close_to_tell": 3}}, "all methods": {"on_each_member's_sign": {"agree": 2, "disagree": 5, "too_close_to_tell": 1}, "on_each_pair's_order": {"agree": 21, "disagree": 3, "too_close_to_tell": 4}}, "HSE06-D3(BJ) against r²SCAN+rVV10": {"on_each_member's_sign": {"agree": 8, "disagree": 0}, "on_each_pair's_order": {"agree": 25, "disagree": 0, "too_close_to_tell": 3}, "mean_difference": -0.0675, "mean_absolute_difference_as_percent_of_the_mean_size": 13.5, "mean_absolute_difference_in_changes_between_members_as_percent_of_their_mean_size": 12.3}, "rev-vdW-DF2 against r²SCAN+rVV10": {"on_each_member's_sign": {"agree": 8, "disagree": 0}, "on_each_pair's_order": {"agree": 26, "disagree": 0, "too_close_to_tell": 2}, "mean_difference": 0.12, "mean_absolute_difference_as_percent_of_the_mean_size": 19.6, "mean_absolute_difference_in_changes_between_members_as_percent_of_their_mean_size": 8.4}, "RPBE against r²SCAN+rVV10": {"on_each_member's_sign": {"agree": 2, "disagree": 5, "too_close_to_tell": 1}, "on_each_pair's_order": {"agree": 22, "disagree": 2, "too_close_to_tell": 4}, "mean_difference": 0.518, "mean_absolute_difference_as_percent_of_the_mean_size": 84.5, "mean_absolute_difference_in_changes_between_members_as_percent_of_their_mean_size": 13.8}}}, {"quantity": "the adsorption energy, in eV", "methods_and_checks": ["Plane-wave PAW DFT on slabs in the DFT code, with no zero-point terms. A learned potential proposed the structures, r²SCAN+rVV10 converged them, and any other method is a single point on those. This sort of step missed our check against measurements. Against 3 measured activation energies of hydrides' and HCl's sticking on Si(001) and Ge(001), with zero-point terms added and the lowest of our mechanisms for each, r²SCAN+rVV10 was off by 0.33 eV on average (98% of their mean size), and too low in each. On the same structures the error was 0.26 eV (77%) in HSE06-D3(BJ), 0.21 eV (62%) in rev-vdW-DF2, 0.19 eV (57%) in RPBE. An apparent activation energy of sticking is only a rough measure of the saddle's energy from the gas. RPBE has no dispersion term, so can put a state that dispersion binds, as it does a large adsorbed molecule, far too high. The methods' agreement is therefore also counted without it."], "members": [{"member": "AsH₃(g) → AsH₂* + H*", "r²SCAN+rVV10": -1.0, "HSE06-D3(BJ)": -1.16, "rev-vdW-DF2": -0.85, "RPBE": -0.46}, {"member": "BH₃(g) → BH₂* + H*", "note": "Its own record lists a doubt. In its lowest product a fragment is also bonded to a further atom of the surface, and other members may have missed such a form.", "r²SCAN+rVV10": -2.27, "HSE06-D3(BJ)": -2.21, "rev-vdW-DF2": -2.03, "RPBE": -1.73}, {"member": "GeH₄(g) → GeH₃* + H*", "note": "Its own record lists a doubt.", "r²SCAN+rVV10": -0.48, "HSE06-D3(BJ)": -0.56, "rev-vdW-DF2": -0.45, "RPBE": 0.01}, {"member": "PH₃(g) → PH₂* + H*", "r²SCAN+rVV10": -1.29, "HSE06-D3(BJ)": -1.39, "rev-vdW-DF2": -1.13, "RPBE": -0.74}, {"member": "SiH₂Cl₂(g) → SiHCl₂* + H*", "note": "Its own record lists a doubt.", "r²SCAN+rVV10": -0.44, "HSE06-D3(BJ)": -0.6, "rev-vdW-DF2": -0.45, "RPBE": 0.21}, {"member": "SiH₃CH₃(g) → SiH₂CH₃* + H*", "r²SCAN+rVV10": -0.62, "HSE06-D3(BJ)": -0.72, "rev-vdW-DF2": -0.57, "RPBE": 0.04}, {"member": "SiH₄(g) → SiH₃* + H*", "r²SCAN+rVV10": -0.4, "HSE06-D3(BJ)": -0.47, "rev-vdW-DF2": -0.35, "RPBE": -0.01}, {"member": "Si₂H₆(g) → Si₂H₅* + H*", "r²SCAN+rVV10": -0.62, "HSE06-D3(BJ)": -0.81, "rev-vdW-DF2": -0.61, "RPBE": 0.13}], "agreement": {"margin": 0.03, "all methods but RPBE": {"on_each_member's_sign": {"agree": 8, "disagree": 0}, "on_each_pair's_order": {"agree": 26, "disagree": 1, "too_close_to_tell": 1}}, "all methods": {"on_each_member's_sign": {"agree": 3, "disagree": 3, "too_close_to_tell": 2}, "on_each_pair's_order": {"agree": 20, "disagree": 6, "too_close_to_tell": 2}}, "HSE06-D3(BJ) against r²SCAN+rVV10": {"on_each_member's_sign": {"agree": 8, "disagree": 0}, "on_each_pair's_order": {"agree": 26, "disagree": 1, "too_close_to_tell": 1}, "mean_difference": -0.1, "mean_absolute_difference_as_percent_of_the_mean_size": 12.9, "mean_absolute_difference_in_changes_between_members_as_percent_of_their_mean_size": 12.9}, "rev-vdW-DF2 against r²SCAN+rVV10": {"on_each_member's_sign": {"agree": 8, "disagree": 0}, "on_each_pair's_order": {"agree": 26, "disagree": 0, "too_close_to_tell": 2}, "mean_difference": 0.085, "mean_absolute_difference_as_percent_of_the_mean_size": 9.8, "mean_absolute_difference_in_changes_between_members_as_percent_of_their_mean_size": 15.1}, "RPBE against r²SCAN+rVV10": {"on_each_member's_sign": {"agree": 3, "disagree": 3, "too_close_to_tell": 2}, "on_each_pair's_order": {"agree": 21, "disagree": 4, "too_close_to_tell": 3}, "mean_difference": 0.571, "mean_absolute_difference_as_percent_of_the_mean_size": 64.2, "mean_absolute_difference_in_changes_between_members_as_percent_of_their_mean_size": 19.6}}}, {"quantity": "the reaction energy, in eV", "methods_and_checks": ["Plane-wave PAW DFT on slabs in the DFT code, with no zero-point terms. A learned potential proposed the structures, r²SCAN+rVV10 converged them, and any other method is a single point on those. This sort of step missed our check against measurements. Against 3 measured activation energies of hydrides' and HCl's sticking on Si(001) and Ge(001), with zero-point terms added and the lowest of our mechanisms for each, r²SCAN+rVV10 was off by 0.33 eV on average (98% of their mean size), and too low in each. On the same structures the error was 0.26 eV (77%) in HSE06-D3(BJ), 0.21 eV (62%) in rev-vdW-DF2, 0.19 eV (57%) in RPBE. An apparent activation energy of sticking is only a rough measure of the saddle's energy from the gas. RPBE has no dispersion term, so can put a state that dispersion binds, as it does a large adsorbed molecule, far too high. The methods' agreement is therefore also counted without it."], "members": [{"member": "AsH₃(g) → AsH₂* + H*", "r²SCAN+rVV10": -2.6, "HSE06-D3(BJ)": -2.65, "rev-vdW-DF2": -2.35, "RPBE": -1.97}, {"member": "BH₃(g) → BH₂* + H*", "note": "Its own record lists a doubt. In its lowest product a fragment is also bonded to a further atom of the surface, and other members may have missed such a form.", "r²SCAN+rVV10": -2.54, "HSE06-D3(BJ)": -2.32, "rev-vdW-DF2": -2.26, "RPBE": -1.82}, {"member": "GeH₄(g) → GeH₃* + H*", "note": "Its own record lists a doubt. In RPBE another of its products lies lower.", "r²SCAN+rVV10": -2.51, "HSE06-D3(BJ)": -2.47, "rev-vdW-DF2": -2.25, "RPBE": -1.81}, {"member": "PH₃(g) → PH₂* + H*", "r²SCAN+rVV10": -2.45, "HSE06-D3(BJ)": -2.47, "rev-vdW-DF2": -2.21, "RPBE": -1.84}, {"member": "SiH₂Cl₂(g) → SiHCl₂* + H*", "note": "Its own record lists a doubt. In RPBE another of its products lies lower.", "r²SCAN+rVV10": -2.57, "HSE06-D3(BJ)": -2.6, "rev-vdW-DF2": -2.32, "RPBE": -1.62}, {"member": "SiH₃CH₃(g) → SiH₂CH₃* + H*", "r²SCAN+rVV10": -2.4, "HSE06-D3(BJ)": -2.45, "rev-vdW-DF2": -2.17, "RPBE": -1.73}, {"member": "SiH₄(g) → SiH₃* + H*", "r²SCAN+rVV10": -2.34, "HSE06-D3(BJ)": -2.38, "rev-vdW-DF2": -2.1, "RPBE": -1.77}, {"member": "Si₂H₆(g) → Si₂H₅* + H*", "r²SCAN+rVV10": -2.58, "HSE06-D3(BJ)": -2.72, "rev-vdW-DF2": -2.36, "RPBE": -1.71}], "agreement": {"margin": 0.03, "all methods but RPBE": {"on_each_member's_sign": {"agree": 8, "disagree": 0}, "on_each_pair's_order": {"agree": 17, "disagree": 3, "too_close_to_tell": 8}}, "all methods": {"on_each_member's_sign": {"agree": 8, "disagree": 0}, "on_each_pair's_order": {"agree": 7, "disagree": 14, "too_close_to_tell": 7}}, "HSE06-D3(BJ) against r²SCAN+rVV10": {"on_each_member's_sign": {"agree": 8, "disagree": 0}, "on_each_pair's_order": {"agree": 17, "disagree": 3, "too_close_to_tell": 8}, "mean_difference": -0.00875, "mean_absolute_difference_as_percent_of_the_mean_size": 3.0, "mean_absolute_difference_in_changes_between_members_as_percent_of_their_mean_size": 98.7}, "rev-vdW-DF2 against r²SCAN+rVV10": {"on_each_member's_sign": {"agree": 8, "disagree": 0}, "on_each_pair's_order": {"agree": 23, "disagree": 0, "too_close_to_tell": 5}, "mean_difference": 0.246, "mean_absolute_difference_as_percent_of_the_mean_size": 9.9, "mean_absolute_difference_in_changes_between_members_as_percent_of_their_mean_size": 19.6}, "RPBE against r²SCAN+rVV10": {"on_each_member's_sign": {"agree": 8, "disagree": 0}, "on_each_pair's_order": {"agree": 11, "disagree": 9, "too_close_to_tell": 8}, "mean_difference": 0.715, "mean_absolute_difference_as_percent_of_the_mean_size": 28.6, "mean_absolute_difference_in_changes_between_members_as_percent_of_their_mean_size": 137.0}}}]}